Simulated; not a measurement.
{"formula": "C4H20FO4P", "space_group": "I4_1/a", "property": "electric field gradients and quadrupole couplings", "method": {"name": "r²SCAN+rVV10", "program": "dft", "known_error": "In our tests on 74 crystals, 83 quadrupole couplings of various elements lay typically 10% from the measured ones, and within 25% four times in five, though small ones can be far off."}, "notes": ["The gradients are for atoms at rest. Vzz is the tensor's principal value of largest size. A coupling is the size of eQVzz/h, for the isotope's tabulated quadrupole moment Q (Stone, IAEA, INDC(NDS)-0833, 2021). A site's number counts its element's sites in the structure's order.", "Our tests had no ²H. Where water or a CH₃, NH₃ or NH₄ group turns, a measured coupling is an average, and can be far smaller.", "The remaining notes are on the crystal's structure and ground state.", "In a crystal of molecules, the gap in r²SCAN+rVV10 was typically 35 to 45% narrower than by G₀W₀ in our tests."], "caution": "Some of these results are doubtful; see the notes after them.", "structure": {"origin_choice": 2, "cell": {"a": 10.748, "c": 7.858}, "sites": [["C", "16f", 0.0888, 0.1476, 0.9937], ["H", "16f", 0.0272, 0.1021, 0.9026], ["H", "16f", 0.0483, 0.4086, 0.3248], ["H", "16f", 0.091, 0.3685, 0.6612], ["H", "16f", 0.1339, 0.0784, 0.0744], ["H", "16f", 0.1577, 0.4917, 0.596], ["P", "4a", 0, 0.25, 0.125], ["O", "16f", 0.1424, 0.4399, 0.6969], ["F", "4b", 0, 0.25, 0.625]], "relaxed_in": "r²SCAN+rVV10", "starting_structure": "a measured one from the Crystallography Open Database"}, "values": {"sites": {"C": {"Vzz_1e21_V_per_m2": 1.09, "asymmetry": 0.15}, "H1": {"Vzz_1e21_V_per_m2": 2.74, "asymmetry": 0.02, "isotope": "2H", "quadrupole_coupling_size_MHz": 0.189, "highest_NQR_line_MHz": 0.143}, "H2": {"Vzz_1e21_V_per_m2": 2.77, "asymmetry": 0.01, "isotope": "2H", "quadrupole_coupling_size_MHz": 0.191, "highest_NQR_line_MHz": 0.144}, "H3": {"Vzz_1e21_V_per_m2": 3.16, "asymmetry": 0.12, "isotope": "2H", "quadrupole_coupling_size_MHz": 0.219, "highest_NQR_line_MHz": 0.171}, "H4": {"Vzz_1e21_V_per_m2": 2.71, "asymmetry": 0.02, "isotope": "2H", "quadrupole_coupling_size_MHz": 0.187, "highest_NQR_line_MHz": 0.141}, "H5": {"Vzz_1e21_V_per_m2": 3.28, "asymmetry": 0.12, "isotope": "2H", "quadrupole_coupling_size_MHz": 0.226, "highest_NQR_line_MHz": 0.176}, "P": {"Vzz_1e21_V_per_m2": -0.039, "asymmetry": 0.0}, "O": {"Vzz_1e21_V_per_m2": -12.5, "asymmetry": 0.84, "Vzz_axis": "at 88° to the line to its nearest atom, an H", "isotope": "17O", "quadrupole_coupling_size_MHz": 7.76, "highest_NQR_line_MHz": 2.11}, "F": {"Vzz_1e21_V_per_m2": -4.2, "asymmetry": 0.0}}}, "ground_state": {"method": "r²SCAN+rVV10", "program": "dft", "energy_above_hull_meV_per_atom": 52, "magnetic_order": "none"}, "notes_on_the_results": {"notes": ["By Löwdin's projections, O's p orbital along the axis of Vzz holds 1.94 electrons, and the two across it 1.58 each on average. These counts move charge from anions to cations, so they compare only between sites with like neighbours, and to about 0.03 electron. In our tests such counts followed large changes of a gradient, but not always those of about 10%.", "Where the asymmetry is near 1, Vzz's sign and axis say little.", "The remaining notes are on the crystal's structure and ground state.", "Its volume ends 9% smaller than in the measured structure from which it began. The calculation leaves out thermal and zero-point expansion."]}, "run_times": {"this_property": ["r²SCAN+rVV10 single point with electric field gradients (60 atoms, 96 k-points): 12 s on 16 vCPUs (AMD EPYC).", "r²SCAN+rVV10 single point (60 atoms, 96 k-points): 15 s on 16 vCPUs (AMD EPYC).", "Together these used 7.2 vCPU-minutes."]}}